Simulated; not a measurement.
{"formula": "La3Pd2Ga2", "space_group": "Pbcm", "property": "plasma frequency and Fermi velocity", "method": {"name": "r²SCAN", "program": "The DFT code and BoltzTraP2 26.3.1", "known_error": "In our tests on 28 metals, its plasma frequencies missed the measured ones by 13% in the median and were mostly too high, most of all in the magnets Fe and FeSn, at 1.7 and 2.6 times the measured."}, "notes": ["BoltzTraP2 interpolated the bands from 2660 irreducible k-points. The sums over the Fermi surface are at 300 K, without spin–orbit coupling. The plasma frequency is Drude's, unscreened. All electrons are taken to have one mean free path λ, which isn't calculated. Correlations that make electrons heavier are left out."], "structure": {"cell": {"a": 5.808, "b": 8.46, "c": 13.743}, "sites": [["La", "4d", 0.1559, 0.246, 0.25], ["La", "8e", 0.3532, 0.6063, 0.0984], ["Pd", "8e", 0.1149, 0.5389, 0.5917], ["Ga", "4c", 0.1598, 0.25, 0], ["Ga", "4d", 0.3436, 0.8918, 0.25]], "relaxed_in": "r²SCAN", "starting_structure": "a calculated one from the Alexandria database"}, "values": {"plasma_frequency_eV": 1.84, "rms_fermi_velocity_1e5_m_per_s": 2.39, "resistivity_times_mean_free_path_1e-16_ohm_m2": 37.3, "lowest_plasma_frequency_eV": 1.59, "highest_plasma_frequency_eV": 1.99, "resistivity_times_mean_free_path_along_best_axis_1e-16_ohm_m2": 32.5, "resistivity_times_mean_free_path_along_worst_axis_1e-16_ohm_m2": 47.4}, "ground_state": {"method": "r²SCAN", "program": "dft", "energy_above_hull_meV_per_atom": 19, "magnetic_order": "none"}, "notes_on_the_results": {"notes": ["The plasma frequency is 1.99 eV along c, 1.90 along b and 1.59 along a, with a root mean square of 1.84. On their own k-mesh, these sums have 0.55 states per eV and atom at the Fermi level.", "The resistivity times λ is 32.5 × 10⁻¹⁶ Ω m² along c, 35.1 along b and 47.4 along a, with a harmonic mean of 37.3."]}, "run_times": {"this_property": ["r²SCAN single point with band energies, 16 runs (28 atoms, 105 k-points): from 19 s (bands at 30 k-points) to 5.8 min (bands at 320 k-points) on 16 vCPUs, summing to 49 min.", "BoltzTraP2, band interpolation and Boltzmann transport, 6 runs (28 atoms): from 2 s (13 bands, 30 irreducible k-points) to 42 s (15 bands, 2,660 irreducible k-points) on 4 vCPUs (AMD EPYC), summing to 58 s.", "Together these used 13 vCPU-hours."]}}